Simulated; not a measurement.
{"material": "amorphous SiO₂/largely crystalline HfO₂ with an oxide layer of 50% B and 50% In", "family": "dipole layers between amorphous silica and largely crystalline hafnia", "design": {"dopant": "B", "codopant": "In", "share": 50}, "added_cations_1e14_per_cm2": {"B": 3.63, "In": 3.63}, "method": "Learned potentials made this structure. NEP89 quenched the two films, and PET-MAD relaxed them, and then, with every mass set to 25 u, melted the middle of the stack at 5000 K, held it at 3200 K for 4.5 ps, cooled it to 1400 K in 9 ps and then to 100 K, and relaxed it. r²SCAN at 500 eV (PAW, Γ point, dipole correction) then relaxed it for up to 12 steps, towards 0.12 eV/Å. Atoms tagged 0 stayed where the potentials put them, and those tagged 2 moved as one body. The undoped stacks' and crystalline oxides' values were calculated beforehand in the DFT code, with the same PAW files. A threshold shift is the vacuum step of a blank, which is the same stack with a layer of HfO₂, less this stack's.", "check_against_measurements": "This method missed its check: for six elements, differences between mean shifts were 0.32 V off, where 0.25 was allowed and predicting no change gives 0.44. That supports a large change's direction, and not its size. The other quantities are unchecked. No measured shift was compared for B. No measured shift was compared for In.", "limits": "There is no silicon channel, gate metal or fixed charge, and the layer was put at the interface by hand. The potentials have no explicit long-range electrostatics. PET-MAD's energies favour large dipoles more than r²SCAN's do, so it probably exaggerates differences between layers. The slab's free faces can set its gap. The melt's height is fixed by an assumed volume for each oxide, which the added thickness mostly repeats.", "note": "This is one small glass. Its step scatters from glass to glass by 0.6 to 1.2 V, depending on the layer, so only the mean of many is a prediction. A state's shares are as the DFT code divides it among the atoms, and another division would give other shares.", "zero_of_the_shifts": "The blank only adds HfO₂ to HfO₂, which should shift nothing, yet its vacuum step lies 0.26 ± 0.05 V from that of the stack with no layer, for an unknown cause. So the zero of these shifts is unsure by about that much, and those from the blank were mostly more negative than the measured ones. This layer's mean shift is negative from the blank and positive from the stack with no layer, so the calculation doesn't show which way it moves a threshold.", "threshold_shift_of_all_cells_V": {"mean": -0.071, "standard_error": 0.074, "cells": 126, "mean_from_the_stack_with_no_layer": 0.189}, "r2SCAN": {"vacuum_step_hafnia_less_silica_eV": -1.407, "slab_gap_eV": 3.357, "highest_filled_state_shares": {"Si": 0.0, "O": 0.94, "Hf": 0.05, "B": 0.01, "In": 0.0}, "lowest_empty_state_shares": {"Si": 0.02, "O": 0.53, "Hf": 0.07, "B": 0.02, "In": 0.36}, "threshold_shift_V": -0.376, "largest_force_left_eV_per_angstrom": 0.104, "dopants": {"B": {"effective_coordination_number": 2.98, "oxygen_bond_angstrom": 1.376, "share_of_its_oxygens_on_Si": 0.27, "share_of_its_oxygens_on_Hf": 0.36}, "In": {"effective_coordination_number": 4.89, "oxygen_bond_angstrom": 2.154, "share_of_its_oxygens_on_Si": 0.22, "share_of_its_oxygens_on_Hf": 0.83}}, "Si_O_Si_bridges": 44, "oxygens_on_one_Si": 8, "O_O_bonds": 0}, "structure_from_the_learned_potentials": {"cell_angstrom": [10.5, 10.5, 29.0], "elements": "Si Si Si O O Si O Si O O O O O Si O Si O Si O O O Si O O Si O O O O O Si Si Si O Si Si O Si O O O O Si O Si O O O O O Si Si O O O Si Si O O O Si O O Si O O O O O O O O O O Hf O Hf Hf Hf O O Hf O O O O O O Hf Hf O Hf Hf O O Hf Hf O O Hf Hf Hf O O O Hf O Hf O Hf Hf O O O O O Hf O O Hf O O O O O O O O O O Hf O O O O O Hf O O Hf O O O Hf O B O O B O In O O B B O In O In In O O O O", "tags": "01111111100001010101110111110010001100111110011111000000000100001001011121112222112112211221212212122121211122121112112211112121121122212122222111111111111111111111", "positions_angstrom": [[6.223, 4.49, 6.626], [6.29, 4.429, 9.677], [8.366, 2.604, 10.688], [4.215, 3.138, 12.219], [9.685, 6.199, 14.353], [1.172, 5.701, 11.021], [0.851, 5.033, 9.562], [2.163, 7.779, 14.755], [0.122, 5.528, 12.268], [4.187, 0.811, 5.976], [7.568, 8.087, 6.077], [6.368, 3.982, 8.154], [7.666, 4.291, 5.878], [5.231, 7.343, 12.502], [9.73, 7.758, 7.558], [4.647, 1.585, 12.096], [4.166, 2.169, 8.17], [7.466, 2.142, 13.477], [9.373, 4.705, 7.813], [8.544, 2.184, 12.246], [3.66, 0.562, 12.874], [2.992, 9.606, 12.587], [4.89, 8.663, 6.431], [2.006, 9.072, 13.745], [8.59, 9.07, 11.466], [7.26, 5.692, 9.716], [8.354, 7.672, 10.676], [7.324, 10.056, 10.944], [3.679, 10.112, 8.269], [10.27, 10.38, 7.286], [7.459, 0.108, 9.402], [9.988, 9.17, 8.3], [6.169, 7.696, 6.886], [6.127, 0.39, 8.451], [6.982, 7.242, 9.93], [4.088, 4.666, 11.669], [9.416, 6.224, 5.529], [9.2, 7.764, 6.024], [9.628, 3.42, 10.158], [2.551, 5.024, 11.49], [4.06, 8.429, 12.44], [10.151, 9.43, 11.152], [1.052, 8.857, 10.542], [8.571, 9.499, 8.977], [10.389, 3.931, 8.825], [5.834, 7.486, 11.02], [8.26, 1.485, 9.532], [6.921, 3.342, 10.687], [1.34, 7.302, 10.827], [7.962, 1.084, 14.601], [9.216, 4.729, 6.182], [3.746, 9.859, 6.649], [6.428, 7.874, 8.51], [5.076, 3.48, 6.021], [2.205, 9.547, 6.108], [0.645, 10.102, 5.953], [0.906, 2.618, 6.283], [0.977, 9.071, 8.92], [0.717, 1.18, 5.481], [4.802, 4.741, 10.206], [3.995, 2.358, 6.55], [5.842, 6.102, 6.588], [2.51, 2.918, 6.157], [4.596, 0.791, 8.932], [4.645, 1.073, 10.53], [0.59, 2.769, 7.903], [10.373, 3.712, 5.606], [2.212, 9.77, 11.176], [10.183, 8.895, 5.258], [6.175, 7.774, 13.765], [6.089, 1.441, 12.883], [4.77, 5.778, 12.665], [9.663, 4.608, 21.92], [2.812, 10.288, 15.908], [7.123, 9.711, 14.398], [2.612, 6.047, 18.119], [0.914, 0.473, 22.213], [6.163, 8.381, 23.31], [2.659, 3.134, 23.312], [6.163, 9.855, 21.921], [2.294, 3.63, 19.046], [9.445, 1.839, 19.601], [6.163, 1.882, 21.728], [0.836, 1.055, 19.977], [4.616, 8.42, 19.807], [4.411, 1.838, 23.685], [0.913, 1.843, 23.685], [4.424, 0.691, 20.21], [6.153, 1.627, 19.618], [9.663, 3.136, 23.313], [2.664, 9.858, 21.927], [9.738, 7.436, 19.534], [6.16, 3.133, 23.312], [8.358, 3.774, 16.274], [0.913, 7.091, 23.686], [9.666, 8.386, 23.314], [4.489, 9.818, 17.172], [2.663, 1.885, 21.727], [9.703, 6.155, 17.796], [4.413, 0.471, 22.212], [4.411, 5.719, 22.206], [7.89, 9.717, 17.855], [6.166, 7.131, 21.723], [4.359, 5.873, 20.062], [7.909, 1.838, 23.684], [1.347, 9.544, 17.569], [8.069, 8.872, 15.937], [2.79, 1.777, 19.629], [7.914, 7.088, 23.679], [0.912, 5.724, 22.21], [6.121, 7.183, 19.48], [0.909, 4.285, 23.739], [7.93, 0.528, 20.087], [10.015, 3.419, 18.451], [7.045, 5.563, 15.594], [4.411, 4.279, 23.734], [0.952, 4.892, 18.283], [0.694, 5.921, 20.026], [9.669, 1.887, 21.729], [2.664, 8.383, 23.312], [1.155, 3.798, 16.37], [4.712, 2.886, 19.006], [1.091, 8.505, 19.49], [9.046, 0.926, 17.781], [7.911, 4.28, 23.735], [8.018, 5.992, 19.998], [9.665, 9.858, 21.926], [7.835, 8.411, 19.374], [7.639, 3.002, 19.396], [6.162, 4.605, 21.92], [2.889, 7.486, 19.591], [9.818, 8.81, 17.831], [4.414, 7.086, 23.679], [2.662, 7.135, 21.726], [9.674, 7.137, 21.726], [2.796, 0.503, 18.166], [7.912, 5.72, 22.208], [3.039, 8.518, 17.792], [2.66, 4.607, 21.924], [7.913, 0.469, 22.212], [4.415, 9.528, 23.737], [7.912, 9.53, 23.738], [0.915, 9.533, 23.742], [4.154, 4.655, 18.318], [7.26, 3.62, 14.13], [2.46, 3.372, 16.076], [1.518, 6.528, 13.927], [6.124, 0.351, 18.012], [2.111, 0.941, 15.797], [5.454, 9.858, 15.451], [9.614, 7.389, 15.989], [5.998, 5.541, 18.1], [3.624, 7.408, 15.285], [7.531, 4.346, 15.275], [0.26, 6.099, 13.53], [5.9, 8.17, 17.486], [9.908, 2.371, 16.437], [3.547, 4.073, 16.482], [8.001, 4.702, 18.257], [5.59, 7.018, 15.692], [8.429, 9.079, 13.042], [0.775, 0.803, 16.208], [1.09, 8.14, 15.986], [2.654, 2.147, 15.459]]}, "structure_after_r2SCAN": {"cell_angstrom": [10.5, 10.5, 29.0], "elements": "Si Si Si O O Si O Si O O O O O Si O Si O Si O O O Si O O Si O O O O O Si Si Si O Si Si O Si O O O O Si O Si O O O O O Si Si O O O Si Si O O O Si O O Si O O O O O O O O O O Hf O Hf Hf Hf O O Hf O O O O O O Hf Hf O Hf Hf O O Hf Hf O O Hf Hf Hf O O O Hf O Hf O Hf Hf O O O O O Hf O O Hf O O O O O O O O O O Hf O O O O O Hf O O Hf O O O Hf O B O O B O In O O B B O In O In In O O O O", "tags": "01111111100001010101110111110010001100111110011111000000000100001001011121112222112112211221212212122121211122121112112211112121121122212122222111111111111111111111", "positions_angstrom": [[6.223, 4.49, 6.626], [6.223, 4.366, 9.688], [8.357, 2.566, 10.622], [4.151, 3.015, 12.269], [9.447, 6.072, 14.21], [1.148, 5.665, 11.014], [0.864, 5.017, 9.542], [1.768, 7.828, 14.762], [0.06, 5.483, 12.211], [4.187, 0.811, 5.976], [7.568, 8.087, 6.077], [6.368, 3.982, 8.154], [7.666, 4.291, 5.878], [5.05, 7.262, 12.432], [9.73, 7.758, 7.558], [4.539, 1.45, 12.102], [4.166, 2.169, 8.17], [7.363, 2.054, 13.33], [9.373, 4.705, 7.813], [8.494, 2.057, 12.16], [3.58, 0.402, 12.871], [2.811, 9.498, 12.566], [4.89, 8.663, 6.431], [1.653, 8.941, 13.545], [8.515, 9.053, 11.477], [7.123, 5.667, 9.813], [8.222, 7.661, 10.704], [7.302, 10.084, 10.914], [3.679, 10.112, 8.269], [10.27, 10.38, 7.286], [7.466, 0.109, 9.373], [9.988, 9.17, 8.3], [6.169, 7.696, 6.886], [6.127, 0.39, 8.451], [6.87, 7.227, 9.949], [4.014, 4.529, 11.678], [9.416, 6.224, 5.529], [9.2, 7.764, 6.024], [9.61, 3.428, 10.154], [2.486, 4.924, 11.523], [3.79, 8.237, 12.445], [10.091, 9.338, 11.165], [1.002, 8.811, 10.532], [8.571, 9.499, 8.977], [10.389, 3.931, 8.825], [5.659, 7.515, 10.971], [8.296, 1.475, 9.448], [6.889, 3.256, 10.646], [1.33, 7.26, 10.81], [7.869, 1.077, 14.542], [9.216, 4.729, 6.182], [3.746, 9.859, 6.649], [6.428, 7.874, 8.51], [5.076, 3.48, 6.021], [2.205, 9.547, 6.108], [0.645, 10.102, 5.953], [0.906, 2.618, 6.283], [0.977, 9.071, 8.92], [0.717, 1.18, 5.481], [4.716, 4.579, 10.212], [3.995, 2.358, 6.55], [5.842, 6.102, 6.588], [2.51, 2.918, 6.157], [4.596, 0.791, 8.932], [4.579, 1.022, 10.528], [0.59, 2.769, 7.903], [10.373, 3.712, 5.606], [2.15, 9.762, 11.118], [10.183, 8.895, 5.258], [5.942, 7.725, 13.711], [6.011, 1.241, 12.838], [4.703, 5.673, 12.636], [8.987, 4.126, 21.623], [2.391, 10.191, 15.501], [6.796, 9.649, 14.288], [1.942, 5.773, 17.792], [0.238, -0.009, 21.916], [5.487, 7.899, 23.013], [1.983, 2.653, 23.015], [5.487, 9.373, 21.623], [1.644, 3.337, 18.738], [8.767, 1.48, 19.276], [5.487, 1.401, 21.43], [0.208, 0.538, 19.458], [3.966, 7.957, 19.672], [3.735, 1.356, 23.388], [0.237, 1.361, 23.388], [3.744, 0.324, 19.925], [5.455, 1.3, 19.334], [8.987, 2.655, 23.015], [1.988, 9.376, 21.629], [9.103, 7.08, 19.316], [5.484, 2.652, 23.014], [7.736, 3.504, 16.1], [0.237, 6.609, 23.388], [8.99, 7.904, 23.017], [3.83, 9.563, 16.771], [1.987, 1.403, 21.43], [9.101, 5.897, 17.546], [3.737, -0.011, 21.914], [3.735, 5.238, 21.908], [7.161, 9.371, 17.786], [5.49, 6.65, 21.426], [3.7, 5.422, 19.748], [7.233, 1.356, 23.386], [0.658, 9.441, 17.685], [7.573, 8.672, 15.81], [2.183, 1.496, 19.32], [7.238, 6.606, 23.382], [0.236, 5.243, 21.912], [5.457, 6.798, 19.235], [0.233, 3.803, 23.441], [7.25, 0.116, 19.764], [9.365, 3.109, 18.265], [6.777, 5.486, 15.312], [3.735, 3.798, 23.436], [0.274, 4.564, 17.957], [0.052, 5.513, 19.754], [8.993, 1.406, 21.431], [1.988, 7.902, 23.015], [0.371, 3.48, 16.069], [4.047, 2.587, 18.734], [0.414, 8.132, 19.421], [8.35, 0.613, 17.501], [7.235, 3.799, 23.437], [7.292, 5.536, 19.721], [8.989, 9.376, 21.628], [7.187, 7.991, 19.259], [6.98, 2.631, 19.137], [5.486, 4.123, 21.623], [2.213, 7.103, 19.346], [9.17, 8.567, 17.77], [3.738, 6.604, 23.382], [1.986, 6.653, 21.428], [8.998, 6.655, 21.429], [2.294, 0.376, 17.773], [7.236, 5.238, 21.91], [2.351, 8.43, 17.786], [1.984, 4.126, 21.626], [7.237, -0.012, 21.915], [3.739, 9.046, 23.44], [7.236, 9.048, 23.44], [0.239, 9.052, 23.445], [3.457, 4.331, 17.955], [7.046, 3.564, 13.832], [1.663, 3.082, 15.705], [1.318, 6.438, 14.022], [5.433, 0.06, 17.771], [1.49, 0.695, 15.51], [5.131, 9.861, 15.25], [9.153, 7.256, 15.818], [5.281, 5.289, 17.643], [3.286, 7.664, 15.409], [7.171, 4.225, 15.043], [0.095, 6.011, 13.499], [5.402, 7.983, 17.33], [9.213, 1.939, 16.077], [2.762, 3.739, 16.157], [7.354, 4.346, 18.0], [5.255, 6.822, 15.58], [8.272, 9.063, 13.042], [0.239, 0.477, 16.105], [0.581, 8.151, 15.888], [1.8, 1.922, 14.972]]}, "run_times": ["melt and quench of 2 cells with the learned potential PET-MAD, 64 runs (164 atoms): 2,041 to 6,182 s each on 4 vCPUs (AMD EPYC, Intel Xeon).", "r²SCAN relaxation, 128 runs (164 atoms): 115 to 1,090 s each on 16 vCPUs (AMD EPYC, Intel Xeon).", "HSE06 single point, 4 runs (164 atoms): 442 to 849 s each on 16 vCPUs (AMD EPYC, Intel Xeon)."]}